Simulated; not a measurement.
{"fragment": "CH3C(CH)(O)O", "formula": "C3H4O2", "face": "Ru(10-11)", "about": "Part of a network of reactions for the thermal atomic layer deposition of Ru on itself. The slab was cut from the crystal at rev-vdW-DF2's lattice (a = 2.711, c = 4.276 Å), and is 6.5 Å thick, with its lowest 50% of atoms held. In rev-vdW-DF2 its surface energy is 10% above that of the lowest face that was tried, (0001). In rev-vdW-DF2's tests of this slab with Cl, CO and an adatom, a finer k-mesh than the energies' moved an energy of adsorption by up to 0.02 eV (1.0%), a wider cell (where the site was the same) by 0.008 eV (0.4%), and more held layers by 0.09 eV (4.8%), where the percentages are of those energies' mean size.", "method": "Plane-wave PAW DFT. rev-vdW-DF2 made the structures and vibrations, from starts that learned potentials proposed, and r²SCAN+rVV10, optB88-vdW and RPBE are single points on those structures. optB88-vdW is close kin to rev-vdW-DF2, so their agreement shows little, and RPBE has no dispersion, so it binds large fragments too weakly. A star marks what is adsorbed. Each fragment is alone in its cell on a clean face, where a film that grows is crowded and rough. Energies are electronic, with no zero-point energy unless they say so. The slab is Ru56, with its lowest 28 atoms held, in a cell of 0.93 nm² by 22.5 Å, with a dipole correction. Its k-mesh is 2×2 shifted for structures and 3×3 for energies, which are extrapolated from a Gaussian smearing of 0.2 eV. Each energy had a search for lower electronic states. rev-vdW-DF2's also tested for a magnet, and the other methods have spin only where it found one. Free molecules and solids were relaxed in rev-vdW-DF2 too, in cells and meshes of their own, and each method has one cutoff for them and the slab. Atoms count as bonded within 1.22 times the sum of their covalent radii plus 0.1 Å, and hollows of different stacking aren't told apart. Wavenumbers are with the slab held still, so by the reduced mass the stretch of a bond to one of its atoms is too low, by up to about half where that atom is much the lighter.", "search": "The learned potential PET-MAD relaxed 112 starts, which were made by docking it at random sites. It then tried 96 changes to the lowest. Another learned potential relaxed 144 more starts. DFT relaxed 5 of the proposed structures.", "known_errors": ["Against 9 binding energies of H, O and small molecules on Ru, Rh and Ir, derived from measurements, the mean absolute error was 0.33 eV (29% of the mean size) in rev-vdW-DF2, 0.49 (43%) in r²SCAN+rVV10, 0.33 (29%) in optB88-vdW and 0.29 (25%) in RPBE. In rev-vdW-DF2, all of them were too strong. RPBE's error is mostly that of NH₃ and two alkanes, which it binds too weakly or not at all. In rev-vdW-DF2, 7 differences between them of over 0.2 eV (0.61 on average) were 25% off, and 100% had the right sign. So rev-vdW-DF2 missed our pass mark (0.2 eV and 25%, with differences under 50% off and 85% right in sign). Trends between faces are barely tested. No measured case had a halogen, a precursor or a large ligand, or was on Mo or a compound.", "A random 75 early fragments were searched again, about three times as hard and from another seed. In rev-vdW-DF2 that found a state over 0.1 eV lower (3% of a mean formation energy) in 6 of them, by at most 0.8 eV. The larger ones among them had had about 50 to 65 starts on PET-MAD, where later ones have 112."], "first_starts_that_became_something_else_on_PET-MAD": {"CH3C(CH)O* + O*": 35, "CH3C(O)CHO*": 6, "cyclo[C(CH3)(O)CHO]*": 4, "CH3C(O)OCH*": 3, "others": 3}, "formation_energy_eV": {"reaction": "3 CH4(g) + 2 H2O(g) → CH3C(CH)(O)O* + 6 H2(g)", "rev-vdW-DF2": 2.18, "r²SCAN+rVV10": 2.32, "optB88-vdW": 2.14, "RPBE": 4.07, "range": "1.93 eV, 72% of their mean size (0.18 eV without RPBE)", "signs": "agree"}, "in_rev-vdW-DF2": {"bonded": "C to 3 Ru; O to 2 Ru (×2)", "bonds_to_the_slab_Å": {"C1–Ru(s)": [2.08, 2.08, 2.48], "O8–Ru(s)": [2.08, 2.08], "O9–Ru(s)": [2.08, 2.09]}, "own_bonds_Å": {"C1–H2": 1.1, "C1–C3": 1.54, "C3–C4": 1.51, "C4–H5": 1.1, "C4–H6": 1.1, "C4–H7": 1.1, "C3–O8": 1.44, "C3–O9": 1.44}, "bader_charge_e": -1.28, "bader_charges_e": {"C1": -0.42, "H2": 0.05, "C3": 0.88, "C4": 0.04, "H5": 0.02, "H6": 0.03, "H7": 0.02, "O8": -0.95, "O9": -0.95}, "work_function_eV": {"clean": 5.2, "with_it": 4.65}, "d_band_centre_of_the_bonded_atoms_when_clean_eV": -1.38, "largest_move_of_a_slab_atom_Å": 0.18, "wavenumbers_cm-1": "128 164 227 240 287 336 359 470 508 541 547 602 720 745 766 812 973 1040 1097 1176 1347 1421 1424 2954 2973 3031 3040", "poses_and_their_eV_above_it_on_the_structures_mesh": [["C to 3 Ru; O to 2 Ru (×2)", 0.0], ["C to 3 Ru; O to 2 Ru (×2)", 0.28], ["C to 2 Ru; O to 2 Ru (×2)", 0.3], ["C to 3 Ru; O to 2 Ru; O to 1 Ru", 0.34], ["C to 2 Ru; O to 1 Ru; O to 2 Ru", 0.45]], "structure_Å": "C1 0.00 0.00 1.56; H2 -0.80 0.00 2.32; C3 1.46 0.00 2.07; C4 1.72 0.00 3.56; H5 1.28 0.89 4.01; H6 2.81 0.00 3.73; H7 1.29 -0.90 4.01; O8 2.01 -1.19 1.47; O9 2.01 1.19 1.47; Ru(s) -1.69 0.00 -0.27; Ru(s) 0.44 1.45 0.13; Ru(s) 0.44 -1.44 0.13; Ru(s) 3.18 -1.36 -0.24; Ru(s) 3.18 1.36 -0.24"}, "run_times": ["a search for a fragment's poses with the learned potential PET-MAD (65 atoms): 498 s on 16 vCPUs (AMD EPYC).", "relaxations with a learned potential, and not DFT (65 atoms): 22 s on one shared H100.", "rev-vdW-DF2 relaxation of a slab, 6 runs (56 to 65 atoms): 27 to 176 s each on 16 vCPUs (AMD EPYC, Intel Xeon).", "rev-vdW-DF2 single point on a slab, with a search for lower electronic states, 3 runs (56 to 65 atoms): 19 to 218 s each on 16 vCPUs (AMD EPYC).", "r²SCAN+rVV10 single point on a slab, with a search for lower electronic states, 2 runs (56 to 65 atoms): 134 to 206 s each on 16 vCPUs (AMD EPYC).", "optB88-vdW single point on a slab, with a search for lower electronic states, 2 runs (56 to 65 atoms): 44 to 45 s each on 16 vCPUs (AMD EPYC).", "RPBE single point on a slab, with a search for lower electronic states, 2 runs (56 to 65 atoms): 65 to 66 s each on 16 vCPUs (Intel Xeon).", "rev-vdW-DF2 force constants of an adsorbate by finite differences in the DFT code, 2 runs (65 atoms): 269 to 731 s each on 16 vCPUs (AMD EPYC, Intel Xeon)."]}